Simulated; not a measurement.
{"material": "amorphous Sn₆₂Zn₃₀In₈ oxide", "family": "amorphous oxide semiconductors", "design": {"base": "Sn", "second": "In", "second_percent": 8, "third": "Zn", "third_percent": 30, "fourth": null, "fourth_percent": 0}, "nominal_atomic_percent": {"In": 3.01, "O": 62.41, "Sn": 23.31, "Zn": 11.28}, "method": "One cell of this glass, which learned potentials quenched from the melt and DFT then relaxed. One cell's values scatter about the glass's. Springs kept the hot anions from pairing. So fast a quench leaves more disorder than a real glass has, and the composition may really crystallise or unmix. VASP then calculated the cells in r²SCAN+rVV10 at one k-point, without spin. A cell counts as relaxed if no force is over 0.15 eV/Å. A learned potential proposes how the ions follow a strain or a field, and directions in which it slides are pinned. That can leave one cell's modulus a fifth too high. The moduli are Voigt's averages, an upper bound. Neighbours are counted within 1.32 times the cation's usual distance to its three nearest anions, and their means are over the cations. The mean bond length averages each kind of bond's median. The formation energy is from the elements' crystals and molecules, whose runs had their own cutoff and k-meshes, with no correction. The electrons' responses are plain r²SCAN's. ε∞ is from our DFT code, by perturbation theory on a 3×3×3 mesh, with the cells as VASP had relaxed them. The ions' part of κ is VASP's, with Born charges from a finite field at one k-point. The spectrum is VASP's, of independent electrons on a 3×3×3 mesh, with the empty bands raised by HSE06's shift. Tauc's line is fitted where α is 30,000 to 200,000 per cm, and no gap is given where it ends well below the cells' lowest transitions. The index is at 633 nm, from our DFT code's ε∞, with that spectrum's dispersion.", "check_against_measurements": {"summary": "Against measurements on dense films and bulk glasses of oxides and oxynitrides, this method's mean error, and its root-mean-square error in a change, were: density 1% low and 5% (45 cases); Young's modulus 18% low and 21% (29 cases); index 1% high and 3% (34 cases); dielectric constant κ 3% low and 37% (76 cases); Tauc gap 13% low and 23% (31 cases, and 1 with no value). Over amorphous materials of all sorts, they were 1% high and 2% for 50 bond lengths, and 1% high and 13% for 53 coordination numbers. No formation energy or thermal conductivity was compared. Those cases had ε∞ from VASP's finite field at one k-point, so the index and κ with our DFT code's ε∞ haven't been compared with measurements.", "properties": {"density": {"bar": "met", "least_change_taken_as_resolved": "12%"}, "Young's modulus": {"bar": "missed, with an error in a change of 21% (23% among films), against a bar of 11% and 64% for predicting no change", "least_change_taken_as_resolved": "26%"}, "refractive index": {"bar": "missed, with an error in a change of 4.1% among films, against a bar of 3.5% and 19% for predicting no change", "least_change_taken_as_resolved": "7%"}, "dielectric constant κ": {"bar": "missed, with an error in a change of 37% (45% among films), against a bar of 15% and 90% for predicting no change", "least_change_taken_as_resolved": "57%"}, "mean bond length": {"bar": "missed, with an error in a change of 2.7% among films, against a bar of 2% and 22% for predicting no change", "least_change_taken_as_resolved": "4%"}, "mean coordination number": {"bar": "missed, with an error in a change of 13% (15% among films), against a bar of 10% and 69% for predicting no change", "least_change_taken_as_resolved": "17%"}}}, "atoms_in_the_cell": {"In": 4, "O": 63, "Sn": 23, "Zn": 11}, "density_g_per_cm3": 6.496, "youngs_modulus_gpa": 115.274, "mean_coordination": 5.447, "mean_bond_length_angstrom": 2.067, "formation_energy_ev_per_atom": -1.707, "static_dielectric_constant": 15.036, "refractive_index": 2.142, "bulk_modulus_gpa": 107.35, "shear_modulus_gpa": 43.63, "electronic_dielectric_constant": 4.344, "hse06_gap_between_levels_at_gamma_ev": 2.336, "failures": [], "structure_from_the_learned_potential": {"cubic_cell_side_angstrom": 10.81, "positions_angstrom": {"In": [[8.312, 9.753, 4.948], [0.678, 1.703, 10.461], [0.12, 9.635, 3.063], [3.524, 2.761, 6.445]], "O": [[8.052, 10.442, 1.067], [3.788, 4.473, 5.316], [2.378, 3.103, 10.338], [5.064, 6.101, 10.047], [4.083, 9.729, 8.637], [3.371, 9.553, 5.236], [0.205, 2.961, 8.304], [2.627, 7.063, 5.056], [10.577, 0.106, 7.014], [1.371, 0.341, 3.978], [9.619, 5.517, 2.5], [4.65, 3.85, 1.082], [2.373, 3.585, 2.885], [7.127, 4.566, 0.003], [10.232, 8.541, 4.622], [5.341, 1.401, 6.394], [8.544, 8.272, 6.554], [10.431, 2.954, 2.787], [9.089, 5.904, 9.96], [8.58, 5.797, 5.195], [10.664, 3.684, 0.015], [0.606, 5.364, 4.947], [6.984, 5.812, 7.982], [6.693, 10.81, 3.785], [6.357, 8.168, 9.003], [7.565, 8.331, 3.522], [3.115, 0.705, 1.486], [9.447, 0.143, 3.618], [4.698, 3.496, 8.148], [0.591, 8.788, 9.916], [7.24, 0.623, 8.784], [8.215, 2.271, 0.564], [7.939, 2.615, 3.303], [5.516, 9.99, 0.437], [5.738, 9.105, 6.157], [8.172, 3.011, 8.254], [3.204, 8.556, 0.045], [4.423, 6.153, 3.391], [9.53, 3.283, 5.676], [6.725, 3.642, 5.709], [4.902, 1.398, 9.84], [10.352, 8.354, 1.422], [0.579, 7.792, 7.303], [4.697, 8.987, 3.013], [10.681, 0.41, 1.19], [7.992, 0.789, 6.06], [9.919, 0.506, 9.529], [1.649, 6.072, 2.02], [1.932, 0.301, 9.684], [5.843, 6.645, 5.563], [3.999, 6.99, 7.669], [7.116, 5.089, 3.035], [5.927, 1.659, 1.562], [2.807, 0.848, 7.03], [1.985, 8.963, 2.434], [8.854, 8.474, 9.452], [3.929, 1.255, 3.981], [7.123, 7.593, 1.055], [1.525, 2.669, 5.61], [1.125, 6.302, 10.031], [10.028, 5.609, 7.429], [1.97, 4.859, 7.591], [5.475, 3.152, 3.521]], "Sn": [[9.09, 4.268, 3.948], [1.227, 4.384, 9.423], [4.394, 7.866, 9.411], [6.524, 9.325, 2.147], [6.621, 1.753, 4.756], [3.167, 10.366, 3.307], [9.689, 9.679, 10.799], [6.713, 0.808, 10.709], [2.506, 5.438, 3.838], [0.365, 4.011, 6.542], [3.989, 2.405, 2.316], [4.36, 10.457, 6.768], [9.163, 1.412, 2.159], [10.317, 7.166, 8.967], [9.012, 1.177, 7.793], [1.481, 7.736, 0.849], [10.099, 6.996, 5.784], [3.675, 10.692, 10.481], [6.635, 3.608, 1.67], [6.782, 7.637, 7.1], [7.151, 6.529, 10.157], [5.655, 4.917, 4.512], [4.459, 7.855, 4.692]], "Zn": [[2.234, 6.746, 6.935], [0.798, 10.134, 8.444], [8.804, 3.855, 10.017], [8.228, 6.816, 2.501], [1.167, 2.283, 3.714], [4.282, 3.286, 10.086], [0.3, 4.654, 1.658], [1.201, 0.666, 5.915], [8.153, 4.526, 6.899], [5.005, 5.347, 8.118], [6.242, 2.245, 8.033]]}}, "structure_relaxed_by_dft": {"cubic_cell_side_angstrom": 10.792, "positions_angstrom": {"In": [[8.275, 9.733, 4.959], [0.691, 1.69, 10.487], [0.107, 9.611, 3.054], [3.491, 2.763, 6.456]], "O": [[8.039, 10.424, 1.076], [3.774, 4.457, 5.297], [2.374, 3.101, 10.326], [5.04, 6.08, 10.038], [4.092, 9.715, 8.618], [3.374, 9.529, 5.219], [0.187, 2.942, 8.266], [2.629, 7.054, 5.036], [10.539, 0.086, 7.0], [1.356, 0.333, 3.963], [9.627, 5.522, 2.504], [4.642, 3.856, 1.086], [2.364, 3.582, 2.868], [7.115, 4.551, 0.006], [10.194, 8.517, 4.6], [5.314, 1.406, 6.379], [8.54, 8.245, 6.557], [10.411, 2.947, 2.77], [9.077, 5.916, 9.954], [8.567, 5.792, 5.195], [10.639, 3.672, 0.008], [0.606, 5.362, 4.933], [6.976, 5.799, 7.977], [6.662, 0.001, 3.774], [6.353, 8.153, 9.006], [7.521, 8.305, 3.54], [3.104, 0.706, 1.469], [9.416, 0.134, 3.629], [4.68, 3.494, 8.13], [0.603, 8.772, 9.916], [7.245, 0.61, 8.773], [8.193, 2.268, 0.575], [7.924, 2.606, 3.308], [5.507, 9.97, 0.427], [5.759, 9.11, 6.145], [8.149, 3.011, 8.252], [3.196, 8.546, 0.05], [4.429, 6.142, 3.368], [9.506, 3.278, 5.661], [6.71, 3.639, 5.714], [4.905, 1.413, 9.817], [10.312, 8.325, 1.417], [0.595, 7.793, 7.286], [4.682, 8.97, 2.985], [10.673, 0.393, 1.214], [7.97, 0.794, 6.059], [9.908, 0.53, 9.536], [1.659, 6.06, 2.0], [1.935, 0.309, 9.659], [5.828, 6.633, 5.568], [3.997, 6.995, 7.654], [7.117, 5.079, 3.035], [5.91, 1.649, 1.564], [2.778, 0.83, 7.014], [1.976, 8.931, 2.433], [8.854, 8.494, 9.391], [3.911, 1.249, 3.97], [7.126, 7.592, 1.051], [1.515, 2.653, 5.592], [1.135, 6.283, 9.998], [10.031, 5.598, 7.427], [1.987, 4.822, 7.569], [5.458, 3.142, 3.525]], "Sn": [[9.064, 4.268, 3.936], [1.211, 4.363, 9.392], [4.389, 7.854, 9.408], [6.512, 9.31, 2.143], [6.604, 1.75, 4.755], [3.149, 10.345, 3.293], [9.667, 9.667, 10.773], [6.706, 0.806, 10.688], [2.507, 5.433, 3.818], [0.364, 4.001, 6.514], [3.977, 2.402, 2.31], [4.349, 10.438, 6.748], [9.143, 1.403, 2.168], [10.307, 7.162, 8.947], [9.01, 1.187, 7.789], [1.476, 7.722, 0.843], [10.092, 6.986, 5.777], [3.675, 10.68, 10.449], [6.627, 3.594, 1.676], [6.772, 7.628, 7.098], [7.128, 6.503, 10.15], [5.647, 4.91, 4.51], [4.464, 7.841, 4.668]], "Zn": [[2.24, 6.725, 6.918], [0.821, 10.111, 8.416], [8.788, 3.85, 9.996], [8.248, 6.83, 2.499], [1.165, 2.272, 3.697], [4.284, 3.311, 10.067], [0.312, 4.634, 1.653], [1.175, 0.656, 5.894], [8.141, 4.522, 6.892], [4.991, 5.339, 8.082], [6.225, 2.237, 8.021]]}}, "run_times": ["r²SCAN response to a field in our DFT code, 4 runs (101 atoms): 32 to 43 s each on one H100."]}